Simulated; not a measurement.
{"formula": "CoTa2O6", "space_group": "P4_2/mnm", "property": "electric field gradients and quadrupole couplings", "method": {"name": "r²SCAN+U (U = 2.3 eV on Co)", "program": "dft", "known_error": "In our tests on 74 crystals, none a known magnet or with a U, 83 quadrupole couplings lay typically 10% from the measured ones, but small ones can be far off, and in four salts with nearly degenerate d orbitals Fe's Mössbauer splittings were mostly 1.6 to 3 times too large."}, "notes": ["The gradients are for atoms at rest. Vzz is the tensor's principal value of largest size. A coupling is the size of eQVzz/h, for the isotope's tabulated quadrupole moment Q (Stone, IAEA, INDC(NDS)-0833, 2021). A site's number counts its element's sites in the structure's order.", "Spin–orbit coupling is left out, which can move the gradients at and beside Ta. In our tests it moved some heavy elements' by next to nothing, and Bi's in Bi₂Se₃ by over half.", "The gradients are those of the magnetic state, whose order, uneven filling of the orbitals or slight distortion can give a site a gradient or an asymmetry that the structure's symmetry forbids. Where it makes a site's atoms differ, the largest is given. An NQR line leaves out the hyperfine field of that order, which would split it.", "The remaining notes are on the crystal's structure and ground state.", "In our tests on oxides, the gap in r²SCAN with a U missed measured ones by 0.5 eV on average, and was about as often too wide as too narrow.", "r²SCAN+U can choose the wrong magnetic order, or give one to a crystal that really has none."], "caution": "The crystal's structure or ground state is in some doubt; see the notes after the results.", "structure": {"cell": {"a": 4.749, "c": 9.162}, "sites": [["Co", "2a", 0, 0, 0], ["Ta", "4e", 0, 0, 0.331], ["O", "4f", 0.3113, 0.3113, 0], ["O", "8j", 0.2954, 0.2954, 0.3231]], "relaxed_in": "r²SCAN+U (U = 2.3 eV on Co)", "starting_structure": "a measured one from the Crystallography Open Database"}, "values": {"sites": {"Co": {"Vzz_1e21_V_per_m2": -9.23, "asymmetry": 0.16, "Vzz_axis": "along c", "isotope": "59Co", "quadrupole_coupling_size_MHz": 93.7, "highest_NQR_line_MHz": 20.0}, "Ta": {"Vzz_1e21_V_per_m2": 8.04, "asymmetry": 0.68, "isotope": "181Ta", "quadrupole_coupling_size_MHz": 616, "highest_NQR_line_MHz": 126}, "O1": {"Vzz_1e21_V_per_m2": 2.72, "asymmetry": 0.39, "isotope": "17O", "quadrupole_coupling_size_MHz": 1.69, "highest_NQR_line_MHz": 0.492}, "O2": {"Vzz_1e21_V_per_m2": -3.23, "asymmetry": 0.8, "isotope": "17O", "quadrupole_coupling_size_MHz": 2.0, "highest_NQR_line_MHz": 0.547}}}, "ground_state": {"method": "r²SCAN+U", "program": "dft", "energy_above_hull_meV_per_atom": 0, "magnetic_order": "antiferromagnetic"}, "notes_on_the_results": {"notes": ["By Löwdin's projections, Co's d orbitals hold 7.20 electrons, and dxy + dx²−y² − (dxz + dyz)/2 − dz² is −0.35, with z along the axis of Vzz. These counts move charge from anions to cations, so they compare only between sites with like neighbours, and to about 0.03 electron. A positive imbalance makes Vzz more positive, but uneven p orbitals, which aren't counted, often outweigh it.", "The remaining notes are on the crystal's structure and ground state.", "The electrons with a U may settle in several states, and this is the lowest that a search found in this cell."]}, "run_times": {"this_property": ["r²SCAN+U single point with electric field gradients (36 atoms, 96 k-points, spin-polarised): 70 s on 16 vCPUs (Intel Xeon).", "r²SCAN+U single point (36 atoms, 96 k-points, spin-polarised): 85 s on 16 vCPUs (Intel Xeon).", "Together these used 41 vCPU-minutes."]}}